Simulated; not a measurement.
{"formula": "LaAu2Al4Si", "space_group": "P4/nmm", "property": "orbital make-up of the electronic states", "method": {"name": "r²SCAN, with Löwdin's projections of the states", "program": "our DFT code", "known_error": "In our tests on 61 crystals, our DFT code and VASP agreed within 0.05 eV on a centre and 1 point on a share nine times in ten, but another choice of orbitals often changes a share by 10 to 60% of itself, and typically moves a centre by 0.1 eV, or by 0.3 for an early metal's d and 0.7 for a metal's p."}, "notes": ["Our DFT code projects the states on free atoms' orbitals, made orthogonal by Löwdin's method, and our own script averages over energy, so counts and shares are approximate.", "A shell's centre is the mean energy of the middle 80% of its filled states, over all its element's atoms, and its marks are the means around their 10% and 90% points. Its count includes its share of the bonds, so a formally empty shell has one too.", "Energies are from the Fermi level, and states are counted down to −12 eV, or −17 for La 5d, Al 3p and Si 3p. A shell may have gaps between its marks, so its centre is a mean and needn't be a level. Weight in a distant band can pull a mark far out, and the centre too.", "Densities of states are of both spins, and are converged to about 5%, except beside narrow peaks and in dips. Those at the Fermi level are averaged over about 0.1 eV, so beside a steep edge they take in its tail.", "The rest of the states lies in shells that aren't named, such as most elements' outer s, or in no orbital, as between the atoms. Most metals' empty p shells aren't projected on, so their neighbours' counts and shares take in part of that weight.", "The d shell of La is wide enough to take in part of the neighbours' states, so its weight in the filled states and at the Fermi level can be too high.", "The f shell of La is empty in the free atom, so its count is mixed in from other states, and its weight in the filled states and at the Fermi level depends much on the projection.", "These states are calculated without spin–orbit coupling, which would split Au 5d."], "structure": {"origin_choice": 2, "cell": {"a": 6.103, "c": 8.241}, "sites": [["La", "2a", 0.75, 0.25, 0], ["Au", "2b", 0.75, 0.25, 0.5], ["Au", "2c", 0.25, 0.25, 0.1523], ["Al", "8j", -0.0006, -0.0006, 0.6763], ["Si", "2c", 0.25, 0.25, 0.8516]], "relaxed_in": "r²SCAN", "starting_structure": "a calculated one from the Open Quantum Materials Database"}, "values": {"filled_shells": {"La 5d": {"electrons_per_atom": 2.3, "centre_eV": -2.86, "lower_mark_eV": -7.4, "upper_mark_eV": -0.5}, "La 4f": {"electrons_per_atom": 0.2, "centre_eV": -1.87, "lower_mark_eV": -5.9, "upper_mark_eV": -0.2}, "Au 5d": {"electrons_per_atom": 9.5, "centre_eV": -6.33, "lower_mark_eV": -7.4, "upper_mark_eV": -4.9}, "Al 3p": {"electrons_per_atom": 2.2, "centre_eV": -4.05, "lower_mark_eV": -8.6, "upper_mark_eV": -0.9}, "Si 3p": {"electrons_per_atom": 3.0, "centre_eV": -3.5, "lower_mark_eV": -6.9, "upper_mark_eV": -1.2}}, "states_at_the_fermi_level_per_eV_per_atom": 0.21, "mean_states_per_eV_per_atom_in_ranges_from_the_fermi_level": {"−1.5 to 0 eV": 0.31, "−0.3 to 0 eV": 0.22, "0 to 0.3 eV": 0.19, "0 to 1.5 eV": 0.33}, "shares_at_the_fermi_level_percent": {"Al 3p": 39, "La 5d": 17, "Si 3p": 12, "La 4f": 7, "Au 5d": 4, "the rest": 20}, "states_at_the_fermi_level_per_eV_per_atom_of_its_element": {"La 5d": 0.28, "La 4f": 0.12, "Au 5d": 0.032, "Al 3p": 0.16, "Si 3p": 0.2}}, "ground_state": {"method": "r²SCAN", "program": "our DFT code", "energy_above_hull_meV_per_atom": 0, "magnetic_order": "none"}, "notes_on_the_results": {"notes": ["Within 1.5 eV of the Fermi level the density of states, per eV and atom and averaged over about 0.1 eV, is highest (0.64) at +1.20 eV. Within 1.5 eV of the Fermi level it is lowest (0.15) at +0.30 eV."]}, "run_times": {"this_property": ["Our DFT code, r²SCAN single point with density of states (16 atoms, 180 k-points, 968-point k-mesh for the density of states): 21 s on 16 vCPUs (AMD EPYC)."]}}